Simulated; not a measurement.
{"formula": "PbS", "space_group": "Fm-3m", "property": "relaxed structure and ground state", "method": {"name": "r²SCAN+D3", "program": "dft", "in_general": "The crystal is relaxed with density functional theory in a plane-wave PAW code, using r²SCAN+D3, with spin. That is r²SCAN, a meta-GGA functional, with the D3(BJ) correction for dispersion forces. DFT starts from a learned potential's guess (PET-MAD or PET-OMat) where that lies near the starting structure, and from the starting structure too where the guess goes far. A few collinear magnetic orders are tried wherever a moment survives, and the relaxation keeps the starting symmetry unless such an order lowers it. All this is at 0 K, for perfectly ordered crystals, without zero-point energy, spin–orbit coupling or a Hubbard U. D3 adds an attraction between pairs of atoms, whose strength goes by their elements and their numbers of neighbours. It is used with Becke–Johnson damping and without its three-body term. D4 has one, but its pair terms differ too, since they depend on charges and have other fitted numbers. In the binding between layers, chains or molecules, that difference outweighed the triples in about half of 38 crystals that we compared. For some elements the pairs' strength can change abruptly with the number of neighbours, which put steps of up to 75 meV per atom in the energies of their measured crystals as we scaled the cells. Such steps turned up with Cr, Mn, Fe, Co, Ni, Ge, Mo, Tc, Ru, Pd, In, Sn, W, Re, Tl and Pb, though seldom with some of them.", "caveats": ["Spin–orbit coupling, which is left out, may narrow or close this gap. In our tests on 186 insulators with lead, pooled over methods from PBE and r²SCAN to hybrids and G₀W₀, it took 0.3 eV off the gap in the median, and up to 1.4."]}, "notes": ["The dispersion term of r²SCAN+D3 can change abruptly with an atom's number of neighbours. As we scaled measured crystals' cells, this put steps of up to 6 meV per atom in the energies of some with Pb. We didn't check this crystal or its elements' references for such a step. One could make its cell and energy wrong."], "values": {"volume_Å3_per_atom": 26.2, "density_g_per_cm3": 7.58, "formation_energy_eV_per_atom": -0.677, "band_gap_eV": 0.63, "least_direct_gap_eV": 0.63, "magnetic_order": "none"}, "structure": {"cell": {"a": 5.94}, "sites": [["Pb", "4a", 0, 0, 0], ["S", "4b", 0.5, 0.5, 0.5]], "relaxed_in": "r²SCAN+D3", "starting_structure": "a measured one from the Crystallography Open Database", "before_relaxation": {"space_group": "Fm-3m", "cell": {"a": 5.93}, "sites": [["Pb", "4a", 0, 0, 0], ["S", "4b", 0.5, 0.5, 0.5]]}}, "measured": ["Measured at 250 K: a = 5.930 Å (Noda et al., Acta Crystallographica C, 1987; COD 9013402). The relaxed volume is 0.5% larger."], "notes_on_the_results": {"notes": ["Relaxed PbS: space group Fm-3m, 2 atoms in the primitive cell, 26.20 Å³ per atom, 7.58 g/cm³", "Neighbours: Pb has 6 S at 2.97 Å [PbS₆ octahedron]. S has 6 Pb at 2.97 Å.", "Formation energy: −0.677 eV per atom, from fcc Pb (space group Fm-3m) and orthorhombic S₈ (space group Fddd).", "Magnetism: no moments survive from a start with parallel spins.", "Band gap (r²SCAN+D3): 0.63 eV, direct, at L. Spin–orbit coupling, which is left out, may narrow or close this gap. In our tests on 186 insulators with lead, pooled over methods from PBE and r²SCAN to hybrids and G₀W₀, it took 0.3 eV off the gap in the median, and up to 1.4."]}, "run_times": {"this_calculation": ["r²SCAN+D3 single point (2 atoms, 6×6×6 k-mesh, spin-polarised): 3 s on 4 vCPUs (Intel Xeon).", "r²SCAN+D3 relaxation, 2 runs (2 atoms): 4 s (9×9×9 k-mesh, 4 steps) and 5 s (7×7×7 k-mesh, 5 steps) on 4 vCPUs (Intel Xeon).", "r²SCAN+D3 single point with band energies, 2 runs (2 atoms, 432 k-points): 1 s (bands at 12 k-points) and 2 s (bands at 97 k-points) on 4 vCPUs (Intel Xeon).", "s-dftd3, D3 dispersion energies at several volumes (2 atoms): 1 s on 4 vCPUs (Intel Xeon).", "Together these used 64 vCPU-seconds."]}}